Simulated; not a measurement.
{"material": "Pnma SrHfO₃(001) on Pm-3m NiAl(110)", "what": "A dielectric film's permittivity, and the inverse capacitance of its ideal interface, calculated in r²SCAN+rVV10", "check_against_measurements": "The interface capacitance from this method failed its check against measurements, so it is only an ideal, abrupt interface's and shouldn't be taken for a real device's. On six measured capacitors it did worse than guessing, being about 60 m²/F too low for two of amorphous Al₂O₃, for which sapphire stood in, and from 7 too low to 9 too high for the others. The permittivities were far better than guessing, but also missed the bars that were set beforehand: the static one through a few crystals with soft modes, and the electronic one narrowly.", "cell": {"method": "Both lattices are from r²SCAN+rVV10 in VASP, and the electrode is strained to fit the film. This is the pair's smallest fit, whose faces needn't be those that would grow. The learned potential PET-MAD, with D3's dispersion, relaxed 32 placings and chose the endings and how the two lie. r²SCAN+rVV10 in our DFT code then relaxed the stack to 0.01 eV/Å, within any symmetry that it nearly had, and with the electrode's last 3 Å held where that potential left it. The DFT runs have no spin. It wasn't searched for unstable modes, and nothing tests whether the two would react.", "film": {"bulk_lattice_lengths_A": [5.779, 8.146, 5.761], "atoms": 90, "thickness_between_outer_atoms_A": 24.9, "plane_at_the_interface_before_relaxing": "2 O"}, "electrode": {"bulk_lattice_lengths_A": [2.857, 2.857, 2.857], "atoms": 40, "thickness_between_outer_atoms_A": 8.3, "plane_at_the_interface_before_relaxing": "4 Ni and 4 Al", "strain_in_the_plane": "+1.1% and +0.8%"}, "shortest_distance_across": "1.81 Å, from the electrode's Al to the film's O"}, "definitions": "The permittivity is along the film's normal. For a film of thickness t, 1/C per area is t/(ε ε₀) plus this one interface's inverse capacitance, and a capacitor's other interface adds its own. t counts from where the film would begin if all its atoms had the density of its middle, and each Å by which that plane is moved into the film adds 11.29/ε m²/F. A negative value only means that the film acts thinner than t. The added oxide thickness is the same quantity in Å of SiO₂. The electrode's imperfect screening is included. A small part of that, the Fermi level's rise within its bands, was worked out from its levels outside the program. Here t counts from 1.36 Å above the electrode's highest atom. Our DFT code's own output counts t from the input's dielectric_boundary, midway between the two sides, and lacks that small part, so it prints another value.", "with_relaxed_ions": {"method": "r²SCAN+rVV10, on 5×3 k-points with 0.15 eV of Gaussian smearing. A charged sheet over the film draws in 3×10¹² electrons per cm², and the values come from a straight line through the potential's change in the film. The ions relax in its field, at 0 K, with the film free along its normal and in shear but clamped in its plane. Constant forces cancel those that the first relaxation left.", "program": "Our DFT code (PAW, 500 eV)", "known_error": "The permittivity was a median of 4% from measurements at room temperature, on 39 crystals, but four of the five measured above 30 came out 18 to 110% too high. The inverse capacitance failed its check, and in trials on about 40 stacks a thicker film, a tighter relaxation or an electrode's finer k-mesh moved it by up to 0.8 m²/F, but for one that then fell into another structure.", "warnings": ["Some of these results are doubtful; see the notes after them."], "errors_from_the_lines_bend_and_any_leak_alone": {"permittivity": 0.8, "inverse_capacitance_m2_per_F": 0.2}, "static_permittivity": 26.4, "inverse_interface_capacitance_m2_per_F": 0.9, "added_oxide_thickness_A": 0.3, "notes_on_the_results": {"warnings": ["The gate stack's results may be inaccurate because the permittivity varies by 2.9% near the middle of the film. Use a thicker film of one material."]}}, "with_frozen_ions": {"method": "r²SCAN+rVV10, on 5×3 k-points with 0.15 eV of Gaussian smearing. A charged sheet over the film draws in 3×10¹² electrons per cm², and the values come from a straight line through the potential's change in the film. The ions are frozen.", "program": "Our DFT code (PAW, 500 eV)", "known_error": "The permittivity was 5% too high on average, against 36 measured crystals. This inverse capacitance wasn't compared with measurements. A k-mesh twice as fine moved it by up to 0.3 m²/F on ten electrodes. VASP repeated it within 0.5 on five of the six stacks that had a value in both codes.", "errors_from_the_lines_bend_and_any_leak_alone": {"permittivity": 0.001, "inverse_capacitance_m2_per_F": 0.01}, "electronic_permittivity": 4.13, "inverse_interface_capacitance_m2_per_F": 0.7, "added_oxide_thickness_A": 0.2}, "bulk_crystal": {"method": "The dielectric response of the film's bulk crystal in r²SCAN+rVV10, along the film's normal, at 0 K and in a fixed cell", "program": "our DFT code", "known_error": "Against measurements, the electronic value was 5% too high on average (41 crystals). The static one was a median of 5% off (43), but up to 60% too high where a mode is soft, and over three times too high in rutile.", "pressure_at_this_lattice_GPa": -0.3, "static_permittivity": 25.9, "electronic_permittivity": 4.13}, "structure": {"about": "As relaxed above. The first 90 atoms are the film's.", "cell_in_the_plane_A": [[5.779, 0.0], [0.0, 8.146]], "symbols": "O O O Sr Hf Hf Sr O O O O O O Sr Hf Hf Sr O O O O O O Sr Hf Hf Sr O O O O O O Sr Hf Hf Sr O O O O O O Sr Hf Hf Sr O O O O O O Sr Hf Hf Sr O O O O O O Sr Hf Hf Sr O O O O O O Sr Hf Hf Sr O O O O O O Sr Hf Hf Sr O O O Ni Al Ni Al Ni Al Ni Al Ni Al Ni Al Ni Al Ni Al Ni Al Ni Al Ni Al Ni Al Ni Al Ni Al Ni Al Ni Al Ni Al Ni Al Ni Al Ni Al", "positions_A": "1.90 4.03 40.99; 1.90 0.05 40.99; 5.59 6.11 40.45; 3.05 2.04 40.13; 0.25 8.10 40.02; 0.25 4.12 40.02; 3.04 6.11 40.32; 5.64 2.04 40.02; 4.13 4.24 38.89; 4.13 7.98 38.89; 1.14 4.31 38.30; 1.14 7.91 38.30; 2.74 2.04 37.60; 5.61 6.11 37.18; 2.94 0.01 37.23; 2.94 4.06 37.23; 0.17 2.04 37.18; 3.01 6.11 36.86; 4.55 3.78 35.97; 4.55 0.30 35.97; 1.68 3.80 35.55; 1.68 0.27 35.55; 0.09 6.11 34.72; 3.07 2.04 34.36; 0.04 0.00 34.32; 0.04 4.07 34.32; 2.77 6.11 34.32; 5.72 2.04 33.94; 4.16 4.36 33.09; 4.16 7.86 33.09; 1.27 4.37 32.69; 1.27 7.85 32.69; 2.82 2.04 31.85; 5.64 6.11 31.48; 2.92 0.00 31.45; 2.92 4.07 31.45; 0.18 2.04 31.42; 3.01 6.11 31.05; 4.55 3.77 30.21; 4.55 0.30 30.21; 1.66 3.78 29.82; 1.66 0.30 29.82; 0.11 6.11 28.98; 3.07 2.04 28.61; 0.02 0.00 28.58; 0.02 4.07 28.58; 2.76 6.11 28.55; 5.72 2.04 28.18; 4.16 4.37 27.34; 4.16 7.85 27.34; 1.27 4.37 26.94; 1.27 7.85 26.94; 2.83 2.04 26.10; 5.65 6.11 25.72; 2.92 0.00 25.70; 2.92 4.07 25.70; 0.19 2.04 25.67; 3.00 6.11 25.30; 4.58 3.79 24.48; 4.58 0.28 24.48; 1.67 3.78 24.06; 1.67 0.30 24.06; 0.14 6.11 23.17; 3.05 2.04 22.82; 0.02 0.01 22.83; 0.02 4.06 22.83; 2.76 6.11 22.79; 5.70 2.04 22.45; 4.13 4.34 21.63; 4.13 7.88 21.63; 1.26 4.28 21.16; 1.26 7.94 21.16; 2.90 2.04 20.25; 5.65 6.11 20.04; 2.92 8.14 19.94; 2.92 4.08 19.94; 0.17 2.04 19.94; 2.96 6.11 19.65; 4.73 3.98 18.88; 4.73 0.09 18.88; 1.85 3.88 18.17; 1.85 0.19 18.17; 0.23 6.11 17.47; 3.01 2.04 16.89; 5.77 0.00 17.21; 5.77 4.07 17.21; 2.83 6.11 17.06; -0.03 2.04 17.19; 4.11 4.20 16.07; 4.11 8.02 16.07; 5.61 2.04 6.13; 1.27 0.00 6.00; 5.61 0.00 8.09; 1.27 2.04 8.04; 5.60 2.04 10.05; 1.27 8.15 10.07; 5.59 8.14 12.09; 1.25 2.04 12.01; 5.67 2.04 13.98; 1.29 0.02 14.09; 5.61 6.11 6.13; 1.27 4.07 6.00; 5.61 4.07 8.09; 1.27 6.11 8.04; 5.59 6.11 10.05; 1.27 4.07 10.07; 5.59 4.08 12.09; 1.25 6.11 11.99; 5.73 6.11 13.96; 1.29 4.06 14.09; 2.72 2.04 6.13; 4.16 0.00 6.00; 2.72 0.00 8.09; 4.16 2.04 8.04; 2.73 2.04 10.07; 4.16 8.15 10.08; 2.73 8.15 12.07; 4.19 2.04 12.09; 2.67 2.04 13.88; 4.14 8.13 14.27; 2.72 6.11 6.13; 4.16 4.07 6.00; 2.72 4.07 8.09; 4.16 6.11 8.04; 2.73 6.11 10.07; 4.16 4.07 10.08; 2.73 4.07 12.07; 4.18 6.11 12.11; 2.61 6.11 13.87; 4.14 4.09 14.27"}, "run_times": ["structure search with the learned potential PET-MAD and D3 (130 atoms): 301 s on 16 vCPUs (AMD EPYC).", "r²SCAN+rVV10 relaxation of the stack in our DFT code (130 atoms): 368 s on 16 vCPUs (AMD EPYC).", "r²SCAN+rVV10 gating of the stack with frozen ions in our DFT code (130 atoms): 710 s on 16 vCPUs (AMD EPYC).", "r²SCAN+rVV10 gating of the stack with relaxed ions in our DFT code (130 atoms): 1,512 s on 32 vCPUs (AMD EPYC).", "r²SCAN+rVV10 dielectric response of the bulk crystal in our DFT code (20 atoms): 150 s on 16 vCPUs (AMD EPYC)."]}